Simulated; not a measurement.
{"material": "amorphous Ge₃₀Si₂₉As₁₀Te₃₁", "family": "selector and phase-change alloys", "design": {"base": "Te", "second": "Si", "second_percent": 29, "third": "As", "third_percent": 10, "fourth": "Ge", "fourth_percent": 30}, "nominal_atomic_percent": {"As": 10.0, "Ge": 30.0, "Si": 29.0, "Te": 31.0}, "method": "One cell of this glass, which learned potentials quenched from the melt and DFT then relaxed. One cell's values scatter about the glass's. The melts were cooled under a load, which was chosen to bring six trial glasses near their measured densities. So fast a quench leaves more disorder than a real glass has, and the composition may really crystallise or unmix. The cells were relaxed in r²SCAN+rVV10 at one k-point, without spin, first by VASP and then more tightly by our DFT code, which moved this cell's atoms by up to 0.08 Å. The density, the neighbours, the spectrum and HSE06's levels are our DFT code's, of the cells as it left them. The moduli, the formation energy and any dielectric constant are VASP's, of the cells as VASP had left them. A cell counts as relaxed if no force is over 0.15 eV/Å. A learned potential proposes how the ions follow a strain or a field, and directions in which it slides are pinned. That can leave one cell's modulus a fifth too high. The moduli are Voigt's averages, an upper bound. Neighbours are counted within 0.4 Å of the sum of their covalent radii but not across four-membered rings, and their means are over the atoms. The mean bond length averages each kind of bond's median. The formation energy is from the elements' crystals and molecules, whose runs had their own cutoff and k-meshes, with no correction. The electrons' responses are plain r²SCAN's. The spectrum is our DFT code's, of independent electrons on a 2×2×2 mesh, with the empty bands raised by HSE06's shift. Tauc's line is fitted where α is 100,000 to 400,000 per cm. The index is at 1550 nm, from that spectrum alone. The index leaves out the defects' absorption, below the Tauc gap or under 0.25 eV in r²SCAN. A nearly gapless cell's index can be a fifth from the others'. In plain r²SCAN this cell's gap is 0.29 eV at Γ, but 0.03 eV on the spectrum's mesh, so a gap at Γ overstates its band gap.", "check_against_measurements": {"summary": "Against measurements on chalcogenide films and glasses, this method's mean error, and its root-mean-square error in a change, were: density 3% low and 4% (32 cases, and 1 with no value); Young's modulus 14% low and 20% (32 cases); index 7% high and 11% (18 cases); dielectric constant κ 4% high and 24% (8 cases, and 2 with no value); Tauc gap 22% low and 29% (27 cases). Over amorphous materials of all sorts, they were 1% high and 2% for 50 bond lengths, and 1% high and 13% for 53 coordination numbers. Between like materials the Tauc gap did no better than predicting no change. There were too few cases to judge dielectric constant κ. No formation energy or thermal conductivity was compared. The check didn't have our DFT code's relaxation, spectra and levels, so the errors with those are untested.", "properties": {"density": {"bar": "met", "least_change_taken_as_resolved": "10%"}, "Young's modulus": {"bar": "missed, with an error in a change of 20%, against a bar of 13% and 44% for predicting no change", "least_change_taken_as_resolved": "22%"}, "refractive index": {"bar": "missed, with an error in a change of 11%, against a bar of 3.5% and 22% for predicting no change", "least_change_taken_as_resolved": "13%"}, "mean bond length": {"bar": "missed, with an error in a change of 2.7% among films, against a bar of 2% and 22% for predicting no change", "least_change_taken_as_resolved": "4%"}, "mean coordination number": {"bar": "missed, with an error in a change of 13% (15% among films), against a bar of 10% and 69% for predicting no change", "least_change_taken_as_resolved": "17%"}}, "failed": {"Tauc gap, between like materials": "an error in a change of 29%, against a bar of 9% and 24% for predicting no change"}}, "atoms_in_the_cell": {"As": 10, "Ge": 30, "Si": 29, "Te": 31}, "density_g_per_cm3": 4.747, "youngs_modulus_gpa": null, "mean_coordination": 3.3, "mean_bond_length_angstrom": 2.526, "formation_energy_ev_per_atom": 0.097, "refractive_index": 4.186, "tauc_gap_ev": 0.758, "bulk_modulus_gpa": null, "shear_modulus_gpa": null, "hse06_gap_between_levels_at_gamma_ev": 0.404, "failures": ["It gave no response to a field. As VASP had left it, its gap in r²SCAN is under 0.25 eV, which is too narrow for a finite field."], "structure_from_the_learned_potential": {"cubic_cell_side_angstrom": 13.936, "positions_angstrom": {"As": [[5.758, 3.672, 2.006], [1.933, 0.742, 10.311], [8.779, 4.106, 8.998], [6.577, 6.362, 11.101], [1.142, 10.865, 11.031], [1.884, 0.445, 1.491], [11.98, 4.345, 9.832], [1.718, 5.662, 9.738], [4.829, 3.447, 9.039], [12.994, 7.238, 11.967]], "Ge": [[1.666, 2.812, 2.248], [1.462, 7.021, 2.91], [2.989, 9.532, 7.686], [7.523, 5.939, 13.404], [12.6, 11.096, 2.475], [10.011, 9.455, 6.498], [5.445, 1.322, 1.492], [9.248, 2.652, 0.02], [4.416, 11.619, 7.224], [1.105, 8.331, 6.423], [9.422, 10.754, 8.576], [13.556, 4.661, 5.435], [3.616, 1.037, 13.824], [0.226, 13.272, 5.657], [6.015, 11.164, 3.595], [5.418, 1.055, 9.816], [12.912, 1.379, 12.438], [12.47, 9.019, 5.941], [8.08, 2.729, 6.952], [7.824, 0.625, 1.307], [8.685, 7.369, 6.314], [1.886, 6.433, 0.606], [10.395, 8.549, 0.472], [6.057, 12.891, 11.353], [13.539, 10.959, 4.745], [0.396, 13.623, 13.574], [3.401, 13.885, 8.293], [10.531, 0.896, 12.609], [13.422, 0.895, 10.053], [9.322, 2.191, 4.7]], "Si": [[3.286, 5.978, 4.063], [1.18, 7.849, 12.834], [9.255, 6.469, 8.425], [2.961, 9.634, 10.096], [4.375, 6.067, 11.845], [13.806, 5.135, 11.135], [12.513, 5.045, 1.447], [9.95, 6.283, 4.639], [3.393, 4.206, 10.771], [13.608, 11.376, 0.314], [6.348, 8.042, 6.062], [0.4, 3.318, 12.584], [4.052, 12.849, 12.781], [13.299, 6.023, 3.429], [3.717, 3.745, 3.294], [6.75, 4.172, 10.238], [2.488, 2.402, 11.993], [1.422, 10.127, 13.277], [7.52, 3.711, 3.683], [11.068, 9.266, 2.639], [11.554, 6.495, 13.737], [0.676, 4.355, 0.689], [11.883, 13.272, 9.001], [11.814, 7.616, 4.095], [4.452, 2.414, 5.063], [5.13, 0.559, 3.785], [2.668, 7.472, 11.065], [10.291, 12.78, 13.921], [1.964, 12.904, 11.83]], "Te": [[8.726, 8.472, 9.906], [13.517, 2.871, 8.333], [2.6, 1.893, 6.637], [11.461, 10.66, 12.909], [1.232, 12.187, 7.889], [8.55, 5.793, 2.641], [3.666, 10.813, 0.374], [6.924, 0.498, 7.729], [6.883, 2.303, 11.96], [11.832, 6.539, 8.4], [11.575, 13.668, 6.518], [4.858, 7.44, 7.951], [9.798, 0.346, 10.145], [3.707, 12.497, 4.428], [5.234, 7.622, 3.782], [7.827, 12.207, 0.03], [10.772, 4.175, 5.758], [2.192, 5.754, 6.314], [9.306, 10.339, 4.052], [11.321, 2.85, 1.821], [9.936, 5.101, 12.391], [12.034, 10.786, 9.267], [7.496, 13.563, 3.913], [13.913, 2.371, 4.16], [6.111, 4.24, 5.869], [1.787, 9.437, 4.034], [5.317, 10.645, 10.013], [11.178, 13.267, 2.31], [6.685, 10.593, 6.2], [4.465, 6.345, 0.407], [7.907, 8.579, 13.882]]}}, "structure_relaxed_by_dft": {"cubic_cell_side_angstrom": 13.913, "positions_angstrom": {"As": [[5.714, 3.71, 1.935], [1.95, 0.747, 10.31], [8.795, 3.975, 8.938], [6.634, 6.45, 10.986], [1.17, 10.828, 11.011], [1.85, 0.419, 1.545], [11.981, 4.316, 9.819], [1.759, 5.608, 9.757], [4.775, 3.509, 8.985], [13.013, 7.253, 11.895]], "Ge": [[1.666, 2.799, 2.291], [1.446, 7.055, 2.868], [3.025, 9.483, 7.682], [7.558, 5.883, 13.298], [12.532, 11.076, 2.476], [9.973, 9.456, 6.523], [5.416, 1.327, 1.545], [9.208, 2.71, 0.116], [4.273, 11.644, 7.096], [1.071, 8.382, 6.442], [9.354, 10.603, 8.712], [13.494, 4.815, 5.388], [3.598, 1.013, 13.838], [0.185, 13.27, 5.641], [5.976, 11.132, 3.553], [5.4, 1.16, 9.884], [12.87, 1.371, 12.47], [12.406, 9.051, 5.923], [8.114, 2.643, 6.885], [7.814, 0.597, 1.389], [8.654, 7.364, 6.321], [1.936, 6.395, 0.591], [10.411, 8.475, 0.454], [6.028, 12.873, 11.309], [13.482, 10.977, 4.728], [0.388, 13.58, 13.566], [3.358, 0.052, 8.215], [10.459, 0.941, 12.638], [13.386, 0.815, 10.087], [9.285, 2.178, 4.527]], "Si": [[3.242, 6.006, 4.066], [1.208, 7.826, 12.793], [9.259, 6.285, 8.344], [3.034, 9.637, 10.095], [4.442, 6.139, 11.802], [13.809, 5.118, 11.121], [12.519, 5.03, 1.416], [9.909, 6.313, 4.594], [3.465, 4.226, 10.823], [13.574, 11.355, 0.326], [6.345, 8.064, 6.067], [0.414, 3.305, 12.565], [4.065, 12.818, 12.769], [13.254, 6.093, 3.363], [3.708, 3.794, 3.26], [6.729, 4.235, 10.136], [2.53, 2.401, 12.007], [1.426, 10.098, 13.272], [7.501, 3.743, 3.605], [10.995, 9.259, 2.619], [11.602, 6.464, 13.654], [0.712, 4.325, 0.703], [11.842, 13.155, 9.038], [11.771, 7.651, 4.081], [4.418, 2.479, 5.052], [5.083, 0.566, 3.846], [2.689, 7.473, 11.013], [10.191, 12.797, 0.036], [1.971, 12.875, 11.827]], "Te": [[9.205, 8.177, 10.063], [13.393, 2.72, 8.311], [2.531, 2.101, 6.639], [11.424, 10.716, 12.918], [1.217, 12.222, 7.857], [8.559, 5.82, 2.551], [3.709, 10.784, 0.371], [6.883, 0.503, 7.75], [6.769, 2.435, 11.94], [11.863, 6.428, 8.265], [11.471, 13.549, 6.555], [4.826, 7.382, 7.915], [9.76, 0.273, 10.156], [3.6, 12.484, 4.401], [5.275, 7.566, 3.759], [7.733, 12.142, 0.118], [10.759, 4.139, 5.624], [2.097, 5.824, 6.332], [9.091, 10.149, 3.992], [11.458, 2.772, 1.715], [10.002, 5.012, 12.357], [11.998, 10.629, 9.242], [7.452, 13.516, 3.956], [0.034, 2.457, 4.3], [6.164, 4.237, 5.825], [1.728, 9.441, 4.042], [5.453, 10.528, 10.125], [11.068, 13.222, 2.393], [6.62, 10.621, 6.188], [4.511, 6.55, 0.382], [7.954, 8.535, 13.768]]}}, "structure_as_vasp_had_left_it": {"cubic_cell_side_angstrom": 13.924, "positions_angstrom": {"As": [[5.721, 3.719, 1.934], [1.955, 0.747, 10.317], [8.801, 3.978, 8.953], [6.638, 6.457, 10.997], [1.158, 10.837, 11.024], [1.853, 0.417, 1.547], [11.99, 4.317, 9.832], [1.759, 5.619, 9.769], [4.776, 3.518, 8.99], [13.024, 7.262, 11.909]], "Ge": [[1.669, 2.801, 2.291], [1.448, 7.062, 2.873], [3.009, 9.483, 7.69], [7.566, 5.883, 13.313], [12.546, 11.083, 2.479], [9.979, 9.46, 6.53], [5.422, 1.33, 1.545], [9.211, 2.713, 0.111], [4.319, 11.63, 7.171], [1.067, 8.381, 6.439], [9.353, 10.623, 8.713], [13.504, 4.816, 5.386], [3.602, 1.015, 13.847], [0.199, 13.285, 5.649], [5.96, 11.142, 3.555], [5.4, 1.168, 9.894], [12.884, 1.374, 12.476], [12.414, 9.056, 5.928], [8.131, 2.638, 6.892], [7.825, 0.6, 1.387], [8.659, 7.364, 6.328], [1.938, 6.398, 0.593], [10.418, 8.479, 0.46], [6.034, 12.897, 11.314], [13.494, 10.989, 4.736], [0.39, 13.592, 13.576], [3.362, 0.053, 8.218], [10.47, 0.943, 12.645], [13.4, 0.817, 10.09], [9.303, 2.173, 4.517]], "Si": [[3.242, 6.004, 4.073], [1.209, 7.834, 12.808], [9.26, 6.29, 8.358], [3.013, 9.638, 10.103], [4.445, 6.143, 11.815], [13.819, 5.125, 11.133], [12.531, 5.035, 1.414], [9.919, 6.313, 4.599], [3.466, 4.232, 10.832], [13.588, 11.364, 0.327], [6.343, 8.054, 6.078], [0.416, 3.311, 12.574], [4.067, 12.827, 12.775], [13.262, 6.1, 3.36], [3.714, 3.798, 3.263], [6.732, 4.242, 10.144], [2.53, 2.406, 12.014], [1.426, 10.105, 13.285], [7.51, 3.743, 3.603], [11.005, 9.264, 2.626], [11.612, 6.468, 13.667], [0.71, 4.327, 0.701], [11.85, 13.171, 9.039], [11.778, 7.653, 4.084], [4.427, 2.479, 5.05], [5.086, 0.564, 3.847], [2.692, 7.48, 11.033], [10.206, 12.806, 0.032], [1.973, 12.884, 11.834]], "Te": [[9.201, 8.192, 10.071], [13.423, 2.733, 8.32], [2.538, 2.109, 6.64], [11.438, 10.722, 12.928], [1.219, 12.222, 7.873], [8.57, 5.824, 2.553], [3.722, 10.783, 0.357], [6.884, 0.501, 7.76], [6.772, 2.45, 11.958], [11.864, 6.437, 8.281], [11.484, 13.57, 6.557], [4.824, 7.372, 7.928], [9.768, 0.283, 10.156], [3.611, 12.503, 4.424], [5.277, 7.564, 3.764], [7.746, 12.152, 0.112], [10.77, 4.138, 5.635], [2.098, 5.819, 6.34], [9.106, 10.168, 3.999], [11.468, 2.776, 1.717], [10.017, 5.019, 12.359], [12.004, 10.645, 9.249], [7.458, 13.527, 3.96], [0.027, 2.453, 4.296], [6.177, 4.236, 5.826], [1.735, 9.454, 4.044], [5.424, 10.577, 10.073], [11.082, 13.235, 2.391], [6.632, 10.612, 6.19], [4.518, 6.553, 0.383], [7.957, 8.542, 13.786]]}}, "notes_on_the_results": {"why_null": "Values of youngs_modulus_gpa, bulk_modulus_gpa and shear_modulus_gpa that aren't known to be sound are left out."}, "run_times": ["melt and quench on a learned NEP in LAMMPS, and an anneal on PET-MAD-S 1.6, 6 runs (100 atoms): 1,315 to 1,754 s each on 4 vCPUs (AMD EPYC).", "r²SCAN+rVV10 relaxation in our DFT code, 6 runs (100 atoms): 74 to 141 s each on 8 vCPUs (AMD EPYC, Intel Xeon).", "r²SCAN optical spectrum and HSE06 levels in our DFT code, 6 runs (100 atoms): 97 to 315 s each on 16 vCPUs (AMD EPYC, Intel Xeon)."]}